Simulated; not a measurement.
{"material": "rock-salt MgO, as a (111) film at −2% biaxial strain", "wanted": "its permittivity, soft modes and gap, as a capacitor's dielectric", "series": ["rock-salt MgO, as a (hkl) film at −2% biaxial strain: the film's plane changes", "rock-salt MgO, as a (111) film under biaxial strain: the strain changes"], "method": "Plane-wave PAW DFT in VASP 6.6.1 (a patched build, r10), at 0 K and without spin, in a neutral periodic cell, Mg₈O₈. It has a cutoff of 600 eV, mostly the GW potentials, a correction for Pulay stress, and 32 k-points, moved a quarter of a step off Γ. The learned potential PET-MAD searched for distortions from 33 shaken starts, and PBEsol relaxed its lowest minimum. Each functional relaxed the atoms and the lattice itself, and went on downhill wherever a vibration at Γ was unstable, alone or with a strain, whose stiffness was taken from the learned potential. So only distortions with this cell's period were tried. The film is a bulk cell with no surfaces, which can stretch and shear out of its plane. Its strain is counted from the stress-free cell's lattice in the same functional, made cubic at its own volume, and is positive in tension. Force constants are by central differences: along all 45 directions in PBEsol, and along the soft and polar ones (3 in r²SCAN+rVV10 and 3 in the LDA) in the others, with PBEsol's between the rest. Optical permittivities and Born charges are by perturbation theory, which VASP doesn't have for meta-GGAs. So each permittivity that is labelled r²SCAN+rVV10 has that functional's structure and forces, but PBEsol's optical part and Born charges on that structure. For fields of 1 MV/cm, the atoms are relaxed at fixed strain under the field's forces on their zero-field Born charges, with the symmetry that the field leaves. Gaps are on a finer mesh through Γ. A hybrid's is for the r²SCAN+rVV10 structure, as PBEsol's gap there plus the hybrid's change from it on a coarse mesh. The dielectric-dependent hybrid is PBE0 with its share of exact exchange set to 1 over PBEsol's mean optical permittivity there.", "definitions": "Permittivities are relative and at fixed strain, for one domain with classical ions at 0 K, and have no part from moving walls, hopping defects or carriers. a, b and c are the conventional axes of the ideal rock-salt structure, as this cell deforms them. Where it shears them, values along a, b and c are along the three perpendicular directions that lie nearest to them. A mean is a third of the trace. A numerical range is for every force constant being 0.1 eV/Å² stiffer or softer, and a permittivity is given as over a value where a direction that carries a dipole is too flat to resolve. The permittivity between two fields is the change in electric displacement over the change in field, each applied to the relaxed cell. An axis's soft mode is the lowest transverse vibration that gives at least a tenth of the ions' permittivity along it, or else the one that gives most. Where several give about a tenth, a slight change in the forces can change which that is. Even with no strain, a film's plane can split equal vibrations, and so their share. A negative frequency is an imaginary one. A polar distortion is one that allows a polarisation which the ions on their ideal sites wouldn't, and may be only a dopant's off-centring. Shifts are from the nearest ideal sites, less the anions' mean shift. Their polarisation has no part from the electrons, and includes that of the atoms that move around a dopant or vacancy, which isn't ferroelectricity. Space groups hold within 0.012 Å, and coordinations are Hoppe's effective ones. A cell's framework is the bonds of the cations on Mg's sites, up to 1.3 times each one's mean length. The cell counts as its phase while it keeps most of the ideal framework's bonds, gains few others, and keeps roughly its shape, so it may be tilted, distorted, or rebuilt around a dopant.", "known_errors": ["Against measurements, where the first method is judged by marks that were set beforehand. In these checks alone, a cell with any polar distortion counts as having a 1/ε of 0, since none of the measured crystals is ferroelectric.", "1/ε of rock-salt oxides at room temperature, in r²SCAN+rVV10, PBEsol and the LDA: 4 values are off by a mean 20%, 32% and 29%, or with signs −18%, −32% and −27% (mark 20%). That passes.", "1/ε between undoped oxides or their axes, in r²SCAN+rVV10, PBEsol and the LDA: 20 changes are off by 23%, 24% and 26% of their mean size (mark 50%); the sign is right in 20, 20 and 20 of 20 (mark 80%). That passes. Scored again afterwards, with each polar cell's own permittivity: 20 changes are off by 24%, 26% and 26% of their mean size; the sign is right in 20, 19 and 20 of 20.", "Anatase's soft mode under strain, with no measurement on strained rutile, in r²SCAN+rVV10, PBEsol and the LDA: 3 changes are off by 113%, 121% and 62% of their mean size (mark 50%); the sign is right in 3, 3 and 3 of 3 (mark 100%). That misses.", "The permittivity in a field has no check against measurements for such oxides.", "Undoped oxides' soft modes at room temperature, in r²SCAN+rVV10, PBEsol and the LDA: 11 values are off by a mean 17%, 27% and 15%, or with signs −14%, −27% and −9% (mark 15%). That misses.", "Lattice constants from rutile to RuO₂, IrO₂ and SnO₂, in r²SCAN+rVV10, PBEsol and the LDA: 6 changes are off by 10%, 17% and 16% of their mean size (mark 20%); the sign is right in 6, 6 and 6 of 6 (mark 100%). That passes.", "Undoped oxides' lattice constants at room temperature, in r²SCAN+rVV10, PBEsol and the LDA: 12 values are off by a mean 0.2%, 0.3% and 1.2%, or with signs −0.2%, −0.3% and −1.2% (mark 0.5%). That passes.", "Undoped oxides' optical permittivity, which for the first method is PBEsol's on its structure, in r²SCAN+rVV10, PBEsol and the LDA: 7 values are off by a mean 15%, 16% and 15%, or with signs 15%, 16% and 15% (mark 10%). That misses.", "Undoped oxides' gaps, mostly optical ones, in HSE06, the dielectric-dependent hybrid, r²SCAN+rVV10, PBEsol and the LDA: 18 values are off by a mean 8%, 6%, 29%, 42% and 40%, or with signs −2.6%, 3.0%, −29%, −42% and −40% (mark 10%); 11 changes are off by 38%, 20%, 38%, 48% and 43% of their mean size (mark 50%); the sign is right in 10, 11, 10, 9 and 10 of 11 (mark 80%). That passes.", "Measured films of about Mg₁₃Be₃O₁₆ have a permittivity of 18 (Lee and others), nearly twice MgO's, which this method misses: r²SCAN+rVV10 gives about 9.6, against MgO's 9.5.", "A finer k-mesh moved a soft mode's force constant by up to 0.1 eV/Å² in rutile, anatase and SrTiO₃, which is about 3% of a permittivity of 100, and 30% of one of 1,000. Equivalent axes can differ by as much. Four cases were repeated whole on finer meshes, which moved their gaps by under 1%.", "In the first 63 repeats in Quantum ESPRESSO, with other potentials, PBEsol's 1/ε differed by a median 3%. Soft crystals differed more: KTaO₃'s permittivity was about 330 here and 2,500 there, and BaO's 109 and 75.", "The learned potential slightly favours polar forms. Of the first 135 cells that were searched again from another seed, two ended lower, by 1 and 4 meV per formula unit. "], "static_permittivity_normal_to_the_film": {"r²SCAN+rVV10": 8.68, "PBEsol": 9.24, "LDA": 8.65}, "static_permittivity_along_a_b_c": {"r²SCAN+rVV10": [8.64, 8.64, 8.64], "PBEsol": [9.2, 9.2, 9.2], "LDA": [8.63, 8.63, 8.63]}, "mean_static_permittivity": {"r²SCAN+rVV10": 8.64, "PBEsol": 9.2, "LDA": 8.63}, "optical_permittivity_along_a_b_c": {"PBEsol on the r²SCAN+rVV10 structure": [3.12, 3.12, 3.12], "PBEsol": [3.14, 3.14, 3.14], "LDA": [3.07, 3.07, 3.07]}, "normal to the film": {"static_permittivity's_numerical_range": {"r²SCAN+rVV10": [8.64, 8.72], "PBEsol": [9.19, 9.28], "LDA": [8.61, 8.69]}, "permittivity_between_fields_of_±1_MV_per_cm": {"r²SCAN+rVV10": 8.65, "PBEsol": 9.23, "LDA": 8.66}, "polarisation_gained_in_each_field_uC_per_cm2": {"r²SCAN+rVV10": [0.68, 0.68], "PBEsol": [0.73, 0.73], "LDA": [0.68, 0.68]}, "energy_stored_in_each_field_J_per_cm3": {"r²SCAN+rVV10": [0.34, 0.34], "PBEsol": [0.36, 0.36], "LDA": [0.34, 0.34]}}, "soft_mode_along_a_b_c_per_cm": {"r²SCAN+rVV10": [443, 443, 443], "PBEsol": [421, 421, 421], "LDA": [444, 444, 444]}, "its_share_of_the_ions'_permittivity": {"r²SCAN+rVV10": [0.67, 0.67, 0.67], "PBEsol": [0.67, 0.67, 0.67], "LDA": [0.67, 0.67, 0.67]}, "the_cell's_lowest_and_highest_optical_vibration_per_cm": {"PBEsol": [288, 582]}, "gap_eV": {"r²SCAN+rVV10": 6.01, "PBEsol": 4.89, "LDA": 5.29, "HSE06": 6.95, "dielectric-dependent hybrid": 8.44}, "dielectric-dependent_hybrid's_share_of_exact_exchange": 0.321, "space_group": {"r²SCAN+rVV10": "R-3m", "PBEsol": "R-3m", "LDA": "R-3m"}, "a_b_c_A": {"r²SCAN+rVV10": [4.141, 4.141, 4.141], "PBEsol": [4.165, 4.165, 4.165], "LDA": [4.117, 4.117, 4.117]}, "angles_deg": {"r²SCAN+rVV10": [89.0, 89.0, 89.0], "PBEsol": [88.9, 88.9, 88.9], "LDA": [88.9, 88.9, 88.9]}, "volume_per_formula_unit_A3": {"r²SCAN+rVV10": 17.74, "PBEsol": 18.05, "LDA": 17.44}, "mean_polar_shift_of_Mg_along_a_b_c_A": {"r²SCAN+rVV10": [0.0, 0.0, 0.0], "PBEsol": [0.0, 0.0, 0.0], "LDA": [0.0, 0.0, 0.0]}, "as_a_film": {"normal_along_a_b_c": [0.58, 0.58, 0.58], "mean_stress_in_the_plane_GPa": {"r²SCAN+rVV10": -9.3, "PBEsol": -8.6, "LDA": -9.2}, "energy_over_the_stress-free_cell_meV_per_formula_unit": {"r²SCAN+rVV10": 20.8, "PBEsol": 19.4, "LDA": 20.0}}, "what_explains_them_in_r²SCAN+rVV10": {"by_element": {"Mg": {"mean_bond_A": 2.071, "shortest_bond_A": 2.071, "coordination": 6.0, "largest_shift_A": 0.0, "mean_PBEsol_born_charge_along_a_b_c_e": [1.95, 1.95, 1.95]}, "O": {"largest_shift_A": 0.0, "mean_PBEsol_born_charge_along_a_b_c_e": [-1.95, -1.95, -1.95]}}, "framework's_bonds": {"ideal": 48, "lost": 0, "new": 0}, "valence_edge": {"over_the_mean_potential_at_the_oxygen_cores_eV": 121.39, "elements'_shares": {"O": 0.98}}, "conduction_edge": {"over_the_mean_potential_at_the_oxygen_cores_eV": 127.4, "elements'_shares": {"O": 0.51, "Mg": 0.49}}}, "changes": {"from": "rock-salt MgO, as a (111) film at 0% biaxial strain", "1000 over the static permittivity normal to the film": {"r²SCAN+rVV10": 9.4, "PBEsol": 9.4, "LDA": 9.4, "methods_agree_on_the_sign": "yes"}, "1000 over the mean static permittivity": {"r²SCAN+rVV10": 10.0, "PBEsol": 9.7, "LDA": 9.7, "methods_agree_on_the_sign": "yes"}, "the permittivity between fields of ±1 MV/cm normal to the film": {"r²SCAN+rVV10": -0.84, "PBEsol": -0.87, "LDA": -0.76, "methods_agree_on_the_sign": "yes"}, "the gap, in eV": {"r²SCAN+rVV10": 0.26, "PBEsol": 0.24, "LDA": 0.24, "HSE06": 0.29, "dielectric-dependent hybrid": 0.33, "methods_agree_on_the_sign": "yes"}}, "r²SCAN+rVV10_structure": {"cell_A": [[4.178, 4.178, 0.075], [4.178, 0.075, 4.178], [4.103, 0.0, -4.103]], "fractional_positions": {"Mg": "0.0000 0.0000 0.5000; 0.0000 0.0000 0.0000; 0.0000 0.5000 0.0000; 0.5000 0.0000 0.0000; 0.5000 0.0000 0.5000; 0.0000 0.5000 0.5000; 0.5000 0.5000 0.0000; 0.5000 0.5000 0.5000", "O": "0.0000 0.2500 0.2500; 0.5000 0.2500 0.7500; 0.0000 0.2500 0.7500; 0.5000 0.7500 0.2500; 0.0000 0.7500 0.7500; 0.5000 0.2500 0.2500; 0.0000 0.7500 0.2500; 0.5000 0.7500 0.7500"}}, "run_times": ["a search with the learned potential PET-MAD, 2 runs (16 atoms): 26 to 35 s each on 16 vCPUs (AMD EPYC, Intel Xeon).", "PBEsol relaxation in VASP, 4 runs (16 atoms): 27 to 123 s each on 16 vCPUs (AMD EPYC, Intel Xeon).", "PBEsol forces on displaced atoms in VASP, 2 runs (16 atoms): 86 to 203 s each on 16 vCPUs (AMD EPYC).", "r²SCAN+rVV10 relaxation in VASP, 2 runs (16 atoms): 338 to 439 s each on 16 vCPUs (AMD EPYC, Intel Xeon).", "PBEsol permittivity and Born charges by perturbation theory in VASP, 3 runs (16 atoms): 109 to 144 s each on 16 vCPUs (Intel Xeon).", "r²SCAN+rVV10 forces on displaced atoms in VASP, 3 runs (16 atoms): 147 to 383 s each on 16 vCPUs (AMD EPYC).", "r²SCAN+rVV10 relaxation under constant forces in VASP (16 atoms): 393 s on 16 vCPUs (AMD EPYC).", "r²SCAN+rVV10 levels on a fine mesh in VASP (16 atoms): 99 s on 16 vCPUs (AMD EPYC).", "PBEsol relaxation under constant forces in VASP (16 atoms): 50 s on 16 vCPUs (Intel Xeon).", "PBEsol levels on a fine mesh in VASP, 3 runs (16 atoms): 38 to 70 s each on 16 vCPUs (AMD EPYC, Intel Xeon).", "LDA relaxation in VASP, 2 runs (16 atoms): 36 to 53 s each on 16 vCPUs (AMD EPYC, Intel Xeon).", "LDA forces on displaced atoms in VASP, 2 runs (16 atoms): 42 to 96 s each on 16 vCPUs (AMD EPYC).", "LDA permittivity and Born charges by perturbation theory in VASP (16 atoms): 210 s on 16 vCPUs (AMD EPYC).", "LDA relaxation under constant forces in VASP (16 atoms): 37 s on 16 vCPUs (Intel Xeon).", "LDA levels on a fine mesh in VASP (16 atoms): 40 s on 16 vCPUs (Intel Xeon).", "HSE06 single point in VASP, 2 runs (16 atoms): 120 to 140 s each on 32 vCPUs (AMD EPYC).", "dielectric-dependent hybrid single point in VASP (16 atoms): 108 s on 32 vCPUs (AMD EPYC)."]}